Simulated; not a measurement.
{"series": "A molecule breaks one of a surface atom's bonds (the etchant: HF; the surface: Si₀.₅Ge₀.₅(100)-(2×1), with one H on each dimer atom; the site: 4; the bond: to *Ge (a back bond); the atom's end groups: F₃; the atom's bonds to the solid: 1; the earlier steps: 2 × HF)", "what_changes": "the proton's relay", "about": "These values are gathered from the members' own records, and the series may have further members that aren't given here. A pair of members is compared in the methods that have both. The methods disagree on it if two put it in opposite orders, each by more than any stated margin, and it's otherwise too close to tell if one is within that margin. Signs are counted likewise. A percentage is null where the mean size is within the margin. Agreement between methods doesn't show that they're right.", "quantities": [{"quantity": "the barrier from the lowest earlier minimum on the surface to the saddle, in eV"}, {"quantity": "the largest rise on the whole way from the reactants to the products, any desorption included, in eV"}, {"quantity": "the saddle's energy from the gas, in eV"}, {"quantity": "the adsorption energy, in eV", "methods_and_checks": ["Plane-wave PAW DFT on slabs in the DFT code, with no zero-point terms. A learned potential proposed the structures, r²SCAN+rVV10 converged them, and any other method is a single point on those. Where 17 saddles from the same search were set against experiments, mostly for small molecules on silicon and metals, r²SCAN+rVV10's energy from the gas was off by 0.38 eV on average (70% of their mean size), and too low in 16. Against seven measured activation energies of eliminations from silanes, halodisilanes and germanes in the gas, r²SCAN+rVV10 with zero-point terms was off by 0.18 eV on average (8%), and missed our mark on the changes between like reactions (0.28 eV off, or about 100% of their mean size). On those molecules ωB97M-V (7%) and CCSD(T) (5%) met our marks. The highest step of one atom's removal didn't predict the measured activation energies of eight whole etches of Si and SiO₂, and missed our mark. Three of those, all by halogens or their atoms, had a stage for which no path to a stable product was found, and the other five were off by 0.8 eV on average (about 80%). RPBE has no dispersion term, so can put a state that dispersion binds, as it does a large adsorbed molecule, far too high. The methods' agreement is therefore also counted without it. A value “on a cluster” is a hybrid's on the slab, corrected to the named method on a cluster that is cut from it, and so isn't independent of that hybrid's."], "members": [{"member": "H₂O", "note": "Its own record lists a doubt. Earlier steps left its group in a pit, and the value includes the relief of any strain there.", "r²SCAN+rVV10": -0.87, "CCSD(T) on a cluster": -0.76, "HSE06-D3(BJ)": -0.76, "rev-vdW-DF2": -0.76, "RPBE": -0.18, "ωB97M-V": -0.8}, {"member": "none", "note": "Its own record lists a doubt. Earlier steps left its group in a pit, and the value includes the relief of any strain there.", "r²SCAN+rVV10": -0.28, "CCSD(T) on a cluster": -0.25, "HSE06-D3(BJ)": -0.23, "rev-vdW-DF2": -0.23, "RPBE": -0.01, "ωB97M-V": -0.26}], "agreement": {"margin": 0.03, "all methods but CCSD(T) on a cluster and RPBE": {"on_each_member's_sign": {"agree": 2, "disagree": 0}, "on_each_pair's_order": {"agree": 1, "disagree": 0}}, "all methods": {"on_each_member's_sign": {"agree": 1, "disagree": 0, "too_close_to_tell": 1}, "on_each_pair's_order": {"agree": 1, "disagree": 0}}, "HSE06-D3(BJ) against r²SCAN+rVV10": {"on_each_member's_sign": {"agree": 2, "disagree": 0}, "on_each_pair's_order": {"agree": 1, "disagree": 0}, "mean_difference": 0.08, "mean_absolute_difference_as_percent_of_the_mean_size": 13.9, "mean_absolute_difference_in_changes_between_members_as_percent_of_their_mean_size": 10.2}, "rev-vdW-DF2 against r²SCAN+rVV10": {"on_each_member's_sign": {"agree": 2, "disagree": 0}, "on_each_pair's_order": {"agree": 1, "disagree": 0}, "mean_difference": 0.08, "mean_absolute_difference_as_percent_of_the_mean_size": 13.9, "mean_absolute_difference_in_changes_between_members_as_percent_of_their_mean_size": 10.2}, "ωB97M-V against r²SCAN+rVV10": {"on_each_member's_sign": {"agree": 2, "disagree": 0}, "on_each_pair's_order": {"agree": 1, "disagree": 0}, "mean_difference": 0.045, "mean_absolute_difference_as_percent_of_the_mean_size": 7.8, "mean_absolute_difference_in_changes_between_members_as_percent_of_their_mean_size": 8.5}, "CCSD(T) on a cluster against r²SCAN+rVV10": {"on_each_member's_sign": {"agree": 2, "disagree": 0}, "on_each_pair's_order": {"agree": 1, "disagree": 0}, "mean_difference": 0.07, "mean_absolute_difference_as_percent_of_the_mean_size": 12.2, "mean_absolute_difference_in_changes_between_members_as_percent_of_their_mean_size": 13.6}, "RPBE against r²SCAN+rVV10": {"on_each_member's_sign": {"agree": 1, "disagree": 0, "too_close_to_tell": 1}, "on_each_pair's_order": {"agree": 1, "disagree": 0}, "mean_difference": 0.48, "mean_absolute_difference_as_percent_of_the_mean_size": 83.5, "mean_absolute_difference_in_changes_between_members_as_percent_of_their_mean_size": 71.2}}}, {"quantity": "the reaction energy, in eV", "methods_and_checks": ["Plane-wave PAW DFT on slabs in the DFT code, with no zero-point terms. A learned potential proposed the structures, r²SCAN+rVV10 converged them, and any other method is a single point on those. Where 17 saddles from the same search were set against experiments, mostly for small molecules on silicon and metals, r²SCAN+rVV10's energy from the gas was off by 0.38 eV on average (70% of their mean size), and too low in 16. Against seven measured activation energies of eliminations from silanes, halodisilanes and germanes in the gas, r²SCAN+rVV10 with zero-point terms was off by 0.18 eV on average (8%), and missed our mark on the changes between like reactions (0.28 eV off, or about 100% of their mean size). On those molecules ωB97M-V (7%) and CCSD(T) (5%) met our marks. The highest step of one atom's removal didn't predict the measured activation energies of eight whole etches of Si and SiO₂, and missed our mark. Three of those, all by halogens or their atoms, had a stage for which no path to a stable product was found, and the other five were off by 0.8 eV on average (about 80%). RPBE has no dispersion term, so can put a state that dispersion binds, as it does a large adsorbed molecule, far too high. The methods' agreement is therefore also counted without it. A value “on a cluster” is a hybrid's on the slab, corrected to the named method on a cluster that is cut from it, and so isn't independent of that hybrid's. A relay comes back unchanged, so it can't change this energy. Any differences here only show which forms of the surface and the product each case's search found."], "members": [{"member": "H₂O", "note": "Its own record lists a doubt. Earlier steps left its group in a pit, and the value includes the relief of any strain there.", "r²SCAN+rVV10": -1.34, "CCSD(T) on a cluster": -1.38, "HSE06-D3(BJ)": -1.13, "rev-vdW-DF2": -1.2, "RPBE": -1.6, "ωB97M-V": -1.29}, {"member": "none", "note": "Its own record lists a doubt. Earlier steps left its group in a pit, and the value includes the relief of any strain there.", "r²SCAN+rVV10": -1.34, "CCSD(T) on a cluster": -1.38, "HSE06-D3(BJ)": -1.13, "rev-vdW-DF2": -1.2, "RPBE": -1.6, "ωB97M-V": -1.29}], "agreement": {"margin": 0.03, "all methods but CCSD(T) on a cluster and RPBE": {"on_each_member's_sign": {"agree": 2, "disagree": 0}, "on_each_pair's_order": {"agree": 0, "disagree": 0, "too_close_to_tell": 1}}, "all methods": {"on_each_member's_sign": {"agree": 2, "disagree": 0}, "on_each_pair's_order": {"agree": 0, "disagree": 0, "too_close_to_tell": 1}}, "HSE06-D3(BJ) against r²SCAN+rVV10": {"on_each_member's_sign": {"agree": 2, "disagree": 0}, "on_each_pair's_order": {"agree": 0, "disagree": 0, "too_close_to_tell": 1}, "mean_difference": 0.21, "mean_absolute_difference_as_percent_of_the_mean_size": 15.7, "mean_absolute_difference_in_changes_between_members_as_percent_of_their_mean_size": null}, "rev-vdW-DF2 against r²SCAN+rVV10": {"on_each_member's_sign": {"agree": 2, "disagree": 0}, "on_each_pair's_order": {"agree": 0, "disagree": 0, "too_close_to_tell": 1}, "mean_difference": 0.14, "mean_absolute_difference_as_percent_of_the_mean_size": 10.4, "mean_absolute_difference_in_changes_between_members_as_percent_of_their_mean_size": null}, "ωB97M-V against r²SCAN+rVV10": {"on_each_member's_sign": {"agree": 2, "disagree": 0}, "on_each_pair's_order": {"agree": 0, "disagree": 0, "too_close_to_tell": 1}, "mean_difference": 0.05, "mean_absolute_difference_as_percent_of_the_mean_size": 3.7, "mean_absolute_difference_in_changes_between_members_as_percent_of_their_mean_size": null}, "CCSD(T) on a cluster against r²SCAN+rVV10": {"on_each_member's_sign": {"agree": 2, "disagree": 0}, "on_each_pair's_order": {"agree": 0, "disagree": 0, "too_close_to_tell": 1}, "mean_difference": -0.04, "mean_absolute_difference_as_percent_of_the_mean_size": 3.0, "mean_absolute_difference_in_changes_between_members_as_percent_of_their_mean_size": null}, "RPBE against r²SCAN+rVV10": {"on_each_member's_sign": {"agree": 2, "disagree": 0}, "on_each_pair's_order": {"agree": 0, "disagree": 0, "too_close_to_tell": 1}, "mean_difference": -0.26, "mean_absolute_difference_as_percent_of_the_mean_size": 19.4, "mean_absolute_difference_in_changes_between_members_as_percent_of_their_mean_size": null}}}]}